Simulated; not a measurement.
{"formula": "Zn3BeSe4", "space_group": "I-42m", "property": "point defect", "of": {"defect": "Al on Be's site"}, "method": {"name": "r²SCAN supercell at one k-point, searched from several starting structures in PBEsol, corrected for its size, and set against HSE06's band edges", "program": "VASP 6.6.1, with our DFT code for the band edges and the permittivity, and pydefect 0.10.1 for the correction"}, "notes": ["Charges from +1 to −1 were calculated, in a supercell of 48 atoms whose images lie 10.4 Å apart. There, at one mean-value k-point, away from Γ, VASP relaxed twelve defect structures with PBEsol, and then, with r²SCAN, the best at each charge that the defect held. A relaxation stops, often at its first step in the second functional, once it is predicted to gain under 4 meV more in the first or 8 meV in the second, and that gain is counted. One that runs out of steps may have up to 50 meV left. The size correction (after Kumagai and Oba) uses a static permittivity of 9.0 to 9.1 by axis.", "The remaining notes are on the crystal's structure and ground state.", "The gap in r²SCAN is typically 20 to 30% too narrow, by our tests."], "caution": "Some of these results are doubtful; see the notes after them.", "values": {"host_band_gap_eV": 2.98, "stable_charges": [1, 0], "transition_levels": [{"charges": "+1/0", "above_valence_band_eV": 2.95, "below_conduction_band_eV": 0.03, "kind": "shallow donor"}], "formation_energy_with_fermi_level_at_valence_band_top_eV": {"+1": -1.57, "0": 1.38, "-1": 4.66}, "formation_energy_with_fermi_level_in_mid_gap_eV": -0.08, "growth_for_these_energies": {"favours_the_defect": "most", "chemical_potentials_from_elements_at_0_K_eV": {"Al": -0.07, "Be": -0.18}, "in_equilibrium_with": ["the phases into which the crystal would decompose, in its place", "elemental Zn", "solid BeSe from the Materials Project", "solid ZnSe from the Materials Project", "solid ZnAl₂Se₄ from the Materials Project"]}}, "structure": {"cell": {"a": 5.542, "c": 11.049}, "sites": [["Zn", "2a", 0, 0, 0], ["Zn", "4d", 0, 0.5, 0.25], ["Be", "2b", 0, 0, 0.5], ["Se", "8i", 0.2342, 0.2342, 0.3815]], "relaxed_in": "r²SCAN", "starting_structure": "a calculated one from the Alexandria database"}, "ground_state": {"method": "r²SCAN", "program": "our DFT code", "energy_above_hull_meV_per_atom": 10, "magnetic_order": "none"}, "notes_on_the_results": {"notes": ["Aligned by the mean electrostatic potential, HSE06's valence-band top lies 0.33 eV below r²SCAN's, and its conduction-band bottom 0.18 eV above r²SCAN's, whose gap is 2.47 eV with the supercell's settings. Unless it is said below, a deep level stays put while those edges move, so its depth changes by that edge's shift.", "The level (+1/0) is shallow: no deeper state of its electron was found by a search that began in PBEsol, and a hydrogen-like model with a calculated band mass of 0.17 free-electron masses binds it by roughly 0.028 eV. No negative state was found to be stable in the gap (though the crossing (+1/−1) lies only 0.14 eV inside the conduction band).", "At a charge of +1, it has 4 Se at 2.37 Å, where Be had 4 Se at 2.25 Å.", "At a charge of −1 it or the atoms near it can rearrange, but the best such structure that was found misses being stable by 0.30 eV where it comes nearest: it has 3 Se at 2.46 Å and 3 Zn at 2.61 to 2.90 Å, where Be had 4 Se at 2.25 Å (of which 1 Se is now 3.62 Å away), and lies 1.4 Å off the site.", "These energies put the crystal 10 meV per atom above its competing phases of other formulas, which is within the functional's error, so it is taken as level with them, which narrows the chemical potentials' range or fixes them.", "With the Fermi level less than 1.57 eV above the valence-band top its energy is below zero, so it would form until it had pushed the Fermi level back.", "Only the nearest neighbours are listed, so longer bonds may be left out. HSE06 often makes so wide a gap too narrow, by a few tenths of an eV or, in the widest, by over 2 eV, so levels may lie further from one edge or both than is given, and one just inside the true gap may be missed. The edges' error also passes into the formation energies of charged states, and of those with a shallow or localised carrier."], "on_the_method": {"known_error": "Twenty donors' levels were 0.15 eV from measured ones on average, but the seven deeper than 0.1 eV were 0.4 off and the worst 1.4; formation energies were 0.5 eV off for Schottky and Frenkel pairs, nearly all in halides, and a like calculation of neutral oxygen vacancies was 0.8 eV off."}}, "run_times": {"this_property": ["Our DFT code, r²SCAN single point (8 atoms, 75 k-points): 7 s on 4 vCPUs (AMD EPYC).", "Our DFT code, HSE06 single point (8 atoms, 75 k-points): 23 s on 16 vCPUs (AMD EPYC).", "Our DFT code, r²SCAN single point with band energies (8 atoms, 147 k-points, bands at 4 k-points): 8 s on 4 vCPUs (AMD EPYC).", "Our DFT code, r²SCAN DFPT Γ-point phonons, permittivity and Born charges with their ground state (8 atoms, 5×5×5 k-mesh, further k-points of its own for the field's response): 26 s on 16 vCPUs (AMD EPYC).", "pydefect, finite-size charge corrections, 12 runs: 2 to 3 s each on 4 vCPUs (AMD EPYC), summing to 26 s.", "Its runs, timed or not, include those on the perfect crystal, and any on an element, but not those behind its hull of competing phases."]}}